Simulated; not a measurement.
{"formula": "Sc2Pt5Al", "space_group": "Pbam", "property": "electric field gradients and quadrupole couplings", "method": {"name": "r²SCAN", "program": "dft", "known_error": "These runs use's own PAW data, which differ from the ground state's."}, "notes": ["The gradients are for atoms at rest. Vzz is the tensor's principal value of largest size. A coupling is the size of eQVzz/h, for the isotope's tabulated quadrupole moment Q (Stone, IAEA, INDC(NDS)-0833, 2021). A site's number counts its element's sites in the structure's order.", "Spin–orbit coupling is left out, which can move the gradients at and beside Pt. In our tests it moved some heavy elements' by next to nothing, and Bi's in Bi₂Se₃ by over half."], "caution": "Some of these results are doubtful; see the notes after them.", "values": {"sites": {"Sc": {"Vzz_1e21_V_per_m2": -0.98, "asymmetry": 0.17, "isotope": "45Sc", "quadrupole_coupling_size_MHz": 5.2, "highest_NQR_line_MHz": 1.11}, "Pt1": {"Vzz_1e21_V_per_m2": 13.8, "asymmetry": 0.87, "Vzz_axis": "at 49° to its shortest bond (to Sc)"}, "Pt2": {"Vzz_1e21_V_per_m2": 6.08, "asymmetry": 0.1, "Vzz_axis": "at 52° to its shortest bond (to Al)"}, "Pt3": {"Vzz_1e21_V_per_m2": -11.7, "asymmetry": 1.0}, "Al": {"Vzz_1e21_V_per_m2": 1.52, "asymmetry": 0.9, "isotope": "27Al", "quadrupole_coupling_size_MHz": 5.39, "highest_NQR_line_MHz": 1.45}}}, "structure": {"cell": {"a": 5.588, "b": 11.11, "c": 4.074}, "sites": [["Sc", "4g", 0.1921, 0.1405, 0], ["Pt", "2b", 0, 0, 0.5], ["Pt", "4g", 0.1985, 0.3942, 0], ["Pt", "4h", 0.0511, 0.7424, 0.5], ["Al", "2d", 0, 0.5, 0.5]], "relaxed_in": "r²SCAN", "starting_structure": "a calculated one from the Alexandria database"}, "ground_state": {"method": "r²SCAN", "program": "dft", "energy_above_hull_meV_per_atom": 3, "magnetic_order": "none"}, "notes_on_the_results": {"notes": ["By Löwdin's projections in the DFT code, Pt1's d orbitals hold 9.03 electrons, and dxy + dx²−y² − (dxz + dyz)/2 − dz² is −0.04, with z along the axis of Vzz; Pt2's d orbitals hold 9.03 electrons, and dxy + dx²−y² − (dxz + dyz)/2 − dz² is −0.03, with z along the axis of Vzz; Pt3's d orbitals hold 9.02 electrons, and dxy + dx²−y² − (dxz + dyz)/2 − dz² is +0.02, with z along the axis of Vzz. These counts move charge from anions to cations, so they compare only between sites with like neighbours, and to about 0.03 electron. A positive imbalance makes Vzz more positive, but uneven p orbitals, which aren't counted, often outweigh it.", "The gradient at Pt1, Pt2 and Pt3 is what is left of large parts that cancel.", "At Sc and Al, a coarser mesh of k-points may change the gradient by up to a quarter, or by 0.04 × 10²¹ V/m² where it is small.", "We haven't compared a gradient at Pt1, Pt2 and Pt3 with measurement, so the known error doesn't cover it.", "Where the asymmetry is near 1, Vzz's sign and axis say little."]}, "run_times": {"this_property": ["r²SCAN single point with electric field gradients (16 atoms, 704 k-points): 2.2 min on 4 vCPUs (Intel Xeon).", "r²SCAN single point with electric field gradients on a coarser k-mesh as a check (16 atoms, 378 k-points): 2.0 min on 4 vCPUs (Intel Xeon).", "r²SCAN single point (16 atoms, 378 k-points): 21 s on 16 vCPUs (AMD EPYC).", "Together these used 23 vCPU-minutes."]}}